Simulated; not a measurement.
{"material": "Fm-3m ScAs(100) on P2₁/c Pd₇Se₂(001)", "family": "joints between two conductors", "design": {"substrate": "Pd7Se2", "film": "ScAs", "fit": 1}, "method": "One abrupt interface between two stoichiometric slabs in vacuum, at 0 K, with the film strained to the substrate. Indices are on the axes of each space group's standard setting. Each crystal was relaxed beforehand in r²SCAN+rVV10 in VASP. The learned potential PET-MAD ranked its faces and endings, and with D3 chose the arrangement, and but for magnetic metals and some other magnets set the film's thinning and inner displacements and each slab's far face, which DFT holds as they are. r²SCAN+rVV10 in our DFT code (PAW, 480 eV, dipole correction) relaxed up to 6 Å on each side of the interface, and the same atoms of each slab alone, for up to three pairs of endings. The values are those of the pair with the highest work of separation less the cost of its two cuts, which is the potential's less what the bare slabs gain in DFT.", "check_against_measurements": {"summary": "The works were compared with published values for 30 pairs. The 6 pairs of solid elements, whose values rest on estimated surface energies, were 0.27 J/m² off (root mean square), but the 24 of a metal on a carbide, nitride or boride, mostly measured as liquid drops and then raised by 28% (the median by which the solid metals' calculated surface energies exceed their liquids' measured surface tensions), were 1.3 J/m² too high on average, and their differences hardly beat predicting none (1.15 against 1.26 J/m²). The work functions of 41 faces, nearly all of elements, were 0.31 eV off, and 0.11 eV too low on average. Works between other compounds, and the distance, are unchecked. About a fifth of the library was added after this comparison: most of its magnets, ordered alloys and semimetals, every crystal of over 24 atoms, and those with Pr, Nd or a noble gas.", "properties": {"work of separation": {"bar": "missed, with an error in a change of 1.18 J/m², against a bar of 0.45 and 1.44 for predicting no change", "least_change_taken_as_resolved": "1.45 J/m²"}, "contact potential": {"bar": "missed, with an error in a change of 0.41 eV, against a bar of 0.30 and 0.82 for predicting no change", "least_change_taken_as_resolved": "0.45 eV"}}}, "warnings": ["Nothing tests how far the two crystals would react in time, or whether this interface could be grown. Other faces, endings or oxygen contents can give very different values."], "caution": "Some of these results are doubtful; see the notes after them.", "substrate": {"formula": "Pd7Se2", "space_group": "P2_1/c", "lattice_lengths_A": [5.568, 5.364, 9.458], "face": "(001)", "cells_in_the_ending": 1, "outer_planes_before_relaxing": "Pd, Pd at 0.7 Å, PdSe at 1.3 Å, Pd at 2.0 Å", "on_the_relaxed_bare_face": "each element's outermost atom lies at a depth of 0.0 Å for Se and 0.2 Å for Pd", "bare_work_function_eV": 4.97}, "film": {"formula": "ScAs", "space_group": "Fm-3m", "lattice_lengths_A": [5.47, 5.47, 5.47], "face": "(100)", "cells_in_the_ending": 1, "outer_planes_before_relaxing": "ScAs, ScAs at 2.7 Å", "on_the_relaxed_bare_face": "each element's outermost atom lies at a depth of 0.0 Å for As and 0.2 Å for Sc", "note": "The lattice lengths are the unstrained crystal's, and the bare levels the strained film's.", "bare_work_function_eV": 4.35}, "fit": "2 cells of ScAs(100) on 1 of Pd₇Se₂(001), with [010] along [010], in 29.9 Å² and 47 atoms; the film is strained by +1.8% and −1.9% in the plane and +0.2% along its normal", "values": {"work_of_separation_J_per_m2": 1.88, "shortest_distance_across_A": 2.51, "contact_potential_eV": -0.62}, "standard_errors": {}, "definitions": {"work_of_separation_J_per_m2": "The energy to part the interface into two relaxed slabs, with the film still strained.", "shortest_distance_across_A": "The shortest distance between an atom of the substrate and one of the film.", "contact_potential_eV": "The film's work function less the substrate's, on the bare faces that join."}, "search": ["the learned potential PET-MAD, with D3's dispersion, relaxed 32 placings of 2 pairs of endings, and has a work of separation of 2.14 J/m² for this one", "Pd₇Se₂ ends, before relaxing and in one cell of its face, in Pd, Pd at 0.7 Å, PdSe at 1.3 Å, Pd at 2.0 Å", "ScAs ends, before relaxing and in one cell of its face, in ScAs, ScAs at 2.7 Å"], "other_endings": ["in the same DFT with Pd₇Se₂ ending in Pd, PdSe at 0.6 Å, Pd at 1.3 Å, Pd at 2.1 Å, which ranks 0.19 J/m² behind: contact potential −0.74 eV and work of separation 1.70 J/m², with a bare work function of 5.09 eV for Pd₇Se₂ and As–Pd nearest across (its joined cell's furthest atom, of Pd, moved 1.34 Å; less sure, for a rearranged joined cell)"], "bonding": "shortest distance across 2.51 Å (As–Pd, the film's atom first); contacts within 1.17 times their covalent radii and 0.7 Å of both atoms' shortest: As–Pd 10.0 per nm² at 2.51–2.61 Å, Sc–Pd 10.0 per nm² at 2.62–2.97 Å, Sc–Se 3.3 per nm² at 2.89 Å", "structure": {"cell_A": [[5.364, 0.0, 0.0], [0.0, 5.568, 0.0], [0.0, 0.0, 40.32]], "symbols": "Pd Se Pd Pd Pd Pd Se Pd Pd Pd Se Pd Pd Pd Pd Se Pd Pd Pd Se Pd Pd Pd Pd Se Pd Pd Sc As Sc As Sc As Sc As Sc As Sc As Sc As Sc As Sc As Sc As", "substrate_atoms": 27, "positions_from_the_learned_potential_A": [[0.04, 2.85, 7.77], [4.34, 0.73, 7.05], [2.72, 2.05, 8.25], [0.83, 0.01, 8.43], [3.55, 4.78, 8.91], [4.82, 1.93, 10.2], [1.52, 3.59, 9.74], [2.14, 0.94, 10.7], [5.3, 4.82, 11.2], [2.97, 3.42, 11.8], [3.91, 0.99, 12.39], [0.53, 2.44, 12.65], [1.84, 5.49, 13.2], [4.52, 4.73, 14.0], [3.21, 2.22, 14.55], [1.22, 3.66, 14.81], [0.43, 1.27, 15.28], [2.66, 5.28, 15.94], [4.87, 3.62, 16.59], [4.14, 1.26, 17.16], [2.1, 2.66, 17.33], [0.79, 0.11, 17.93], [3.44, 4.95, 18.64], [4.69, 2.53, 19.27], [1.46, 3.82, 19.51], [2.23, 1.53, 19.99], [5.15, 0.05, 20.53], [1.33, 4.15, 33.09], [1.33, 1.36, 33.27], [1.33, 1.36, 30.47], [1.33, 4.14, 30.45], [1.33, 4.14, 27.73], [1.33, 1.36, 27.73], [1.32, 1.34, 25.0], [1.34, 4.13, 25.0], [1.35, 4.05, 22.28], [1.25, 1.29, 22.27], [4.01, 1.36, 33.09], [4.01, 4.15, 33.27], [4.01, 4.14, 30.47], [4.01, 1.36, 30.45], [4.01, 1.36, 27.73], [4.01, 4.14, 27.73], [4.03, 4.17, 24.99], [4.0, 1.38, 25.03], [3.92, 1.46, 22.37], [4.01, 4.17, 22.24]], "relaxed_positions_A": [[0.04, 2.85, 7.77], [4.34, 0.73, 7.05], [2.72, 2.05, 8.25], [0.83, 0.01, 8.43], [3.55, 4.78, 8.91], [4.82, 1.93, 10.2], [1.52, 3.59, 9.74], [2.14, 0.94, 10.7], [5.3, 4.82, 11.2], [2.97, 3.42, 11.8], [3.91, 0.99, 12.39], [0.53, 2.44, 12.65], [1.84, 5.49, 13.2], [4.52, 4.73, 14.0], [3.21, 2.22, 14.55], [1.22, 3.66, 14.81], [0.44, 1.28, 15.27], [2.67, 5.25, 15.95], [4.93, 3.64, 16.63], [4.16, 1.25, 17.11], [2.17, 2.66, 17.35], [0.8, 0.15, 17.93], [3.44, 4.96, 18.66], [4.7, 2.52, 19.27], [1.44, 3.84, 19.46], [2.22, 1.56, 19.97], [5.17, 0.06, 20.55], [1.34, 4.18, 33.13], [1.34, 1.4, 33.31], [1.34, 1.39, 30.51], [1.34, 4.18, 30.49], [1.34, 4.18, 27.77], [1.34, 1.39, 27.77], [1.33, 1.38, 25.05], [1.35, 4.16, 25.05], [1.36, 4.08, 22.34], [1.28, 1.32, 22.29], [4.02, 1.4, 33.13], [4.03, 4.18, 33.31], [4.02, 4.18, 30.51], [4.02, 1.39, 30.49], [4.03, 1.39, 27.77], [4.03, 4.18, 27.77], [4.04, 4.19, 25.04], [4.01, 1.4, 25.06], [3.94, 1.47, 22.39], [4.02, 4.18, 22.25]], "largest_force_eV_per_A": 0.014}, "notes_on_the_results": {"warnings": ["ScAs has few states at its Fermi level, which its faces, strain or doping can therefore move, and it's calculated without spin–orbit coupling."]}, "run_times": ["structure search with the learned potential PET-MAD and D3 (47 atoms): 116 s on 16 vCPUs (Intel Xeon).", "r²SCAN+rVV10 relaxation of a slab in our DFT code, 5 runs (20 to 47 atoms): 17 to 175 s each on 16 vCPUs (Intel Xeon).", "r²SCAN+rVV10 single point of a slab in our DFT code, 5 runs (20 to 47 atoms): 61 to 260 s each on 16 vCPUs (Intel Xeon)."]}